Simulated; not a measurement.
{"formula": "Hf3NbPd2", "space_group": "P4/mmm", "property": "relaxed structure and formation energy", "method": {"name": "r²SCAN", "program": "dft", "known_error": "On alloys and other crystals with few anions or none in our tests, it missed measured formation enthalpies by 0.05 eV per atom and volumes by 1.5% on average. Its competing phases and elements may have used any of our builds. Put on one zero, their energies agreed within 0.13 meV per atom in nine of ten, but about one magnetic run in fifty ended in another state."}, "notes": ["The values with spin–orbit coupling rest on a further run, with no atom moved. All the others leave it out.", "The hull is built from a list of measured and predicted phases of these elements, in the same method. Most of those were relaxed by a learned potential and then loosely by DFT, which in a few left the potential's cell as it was.", "In our tests the cohesive energies of 22 transition metals missed by 0.4 eV per atom on average, and a compound carries its elements' errors in proportion.", "The states at the Fermi level are averaged over about 0.1 eV.", "A label such as Hf1 counts that element's sites, in the structure's order.", "The formation energy is relative to hcp Hf, bcc Nb and fcc Pd (ferromagnetic in r²SCAN, unlike the real metal; the moments lower that metal by about 10 meV per Pd atom).", "Our list of phases has no other structure of this formula, so none was compared."], "values": {"formation_energy_eV_per_atom": -0.414, "energy_above_hull_meV_per_atom": 77, "cohesive_energy_eV_per_atom": 6.03, "band_gap_eV": 0.0, "states_at_fermi_level_per_eV_per_atom": 1.0, "unenhanced_sommerfeld_coefficient_mJ_per_K2_per_mol_of_atoms": 2.35, "density_g_per_cm3": 12.47, "volume_Å3_per_atom": 18.66, "magnetic_order": "none", "formation_energy_with_spin_orbit_eV_per_atom": -0.416, "band_gap_with_spin_orbit_eV": 0.0, "states_at_fermi_level_with_spin_orbit_per_eV_per_atom": 0.99, "dimensions_of_bonding": 3, "is_polar": false, "nearest_neighbours_Å": {"Hf–Pd": 2.83, "Hf–Nb": 2.91}, "neighbours": {"Hf1": "8 Pd at 2.83 Å and 6 Hf (2 at 3.29 and 4 at 3.35 Å)", "Hf2": "4 Nb at 2.91 Å, 4 Pd at 2.94 Å and 6 Hf (1 at 3.29, 4 at 3.35 and 1 at 3.38 Å)", "Nb": "8 Hf at 2.91 Å, 4 Nb at 3.35 Å and 2 Pd at 3.44 Å", "Pd": "8 Hf (4 at 2.83 and 4 at 2.94 Å), 5 Pd (1 at 3.09 and 4 at 3.35 Å) and 1 Nb at 3.44 Å"}, "lowest_mixture_of_other_formulas": [{"formula": "Hf2Nb2Pd", "space_group": "I4/mmm", "share_of_atoms": 0.417, "formation_energy_eV_per_atom": -0.323, "structure_is_by_analogy": true}, {"formula": "HfPd", "space_group": "Cmcm", "share_of_atoms": 0.333, "formation_energy_eV_per_atom": -0.684, "structure_is_from": "the Materials Project"}, {"formula": "Hf2Pd", "space_group": "I4/mmm", "share_of_atoms": 0.25, "formation_energy_eV_per_atom": -0.514, "structure_is_from": "the Materials Project"}], "energy_above_that_mixture_meV_per_atom": 77}, "structure": {"cell": {"a": 3.353, "c": 9.958}, "sites": [["Hf", "1a", 0, 0, 0], ["Hf", "2g", 0, 0, 0.3301], ["Nb", "1d", 0.5, 0.5, 0.5], ["Pd", "2h", 0.5, 0.5, 0.155]], "relaxed_in": "r²SCAN", "before_relaxation": {"source": "a calculated one from the Alexandria database", "space_group": "P4/mmm", "cell": {"a": 3.246, "c": 10.771}, "sites": [["Hf", "1a", 0, 0, 0], ["Hf", "2g", 0, 0, 0.3288], ["Nb", "1d", 0.5, 0.5, 0.5], ["Pd", "2h", 0.5, 0.5, 0.167]]}}, "notes_on_the_results": {"notes": ["DFT reaches this structure both by itself and after a learned potential has taken the relaxation's first steps. No distortion of lower symmetry was looked for, except any that an order of spins or orbitals brings, so the crystal may be unstable against one.", "No lower state came from starting with parallel or opposed spins."]}, "run_times": {"relaxation_and_ground_state": ["The learned potential PET-MAD, first guess at the structure, which DFT may not use (6 atoms): 14 s on 4 vCPUs (AMD EPYC).", "r²SCAN single point, 18 runs: from 8 s (6 atoms, 288 k-points, light settings) to 38 s (12 atoms, 144 k-points, spin-polarised, light settings) on 4 vCPUs (AMD EPYC), summing to 5.2 min.", "r²SCAN relaxation, 2 runs (6 atoms): 19 s (324 k-points, 6 steps) and 26 s (144 k-points, spin-polarised, 4 steps) on 4 vCPUs (AMD EPYC).", "r²SCAN relaxation, 3 runs (6 atoms): from 9 s (768 k-points, 5 steps) to 17 s (324 k-points, spin-polarised, 9 steps) on 16 vCPUs (AMD EPYC), summing to 41 s.", "r²SCAN single point with band energies (6 atoms, 392 k-points, bands at 196 k-points): 21 s on 4 vCPUs (AMD EPYC).", "r²SCAN single point with density of states (6 atoms, 144 k-points, 1,152-point k-mesh for the density of states): 13 s on 4 vCPUs (AMD EPYC).", "r²SCAN+SOC single point with density of states (6 atoms, 144 k-points, 1,152-point k-mesh for the density of states): 14 s on 16 vCPUs (AMD EPYC).", "Together these used 41 vCPU-minutes."]}}